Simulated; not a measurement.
{"formula": "C10H6Cl3NO2S", "space_group": "P-1", "property": "Bader charges", "method": {"name": "r²SCAN+rVV10, with Bader's analysis of the density", "program": "our DFT code", "known_error": "In our tests on over 100 crystals, our DFT code's and VASP's mean charges of an element differed by 0.01 e in the median, and by about 0.3 e at most, in perchlorates, where our DFT code's match a calculation with all the electrons."}, "notes": ["Sites are numbered by element in the order of the structure's list, and are given only where an element's atoms differ by 0.05 e or more.", "A Bader charge is not an oxidation state: in a salt it's usually smaller, and in an alloy it also counts how the atoms share the space.", "Our own script averages the atoms' charges, and gives any maximum of the density on a bond between two like atoms of a non-metal or metalloid to those atoms."], "caution": "The crystal's structure or ground state is in some doubt; see the notes after the results.", "structure": {"cell": {"a": 5.493, "b": 8.468, "c": 12.141, "alpha": 97.44, "beta": 89.58, "gamma": 91.64}, "sites": [["C", "2i", 0.0156, 0.3563, 0.2262], ["C", "2i", 0.0516, 0.2823, 0.1109], ["C", "2i", 0.0716, 0.7538, 0.0813], ["C", "2i", 0.0815, 0.8397, 0.2673], ["C", "2i", 0.1021, 0.6851, 0.9718], ["C", "2i", 0.1107, 0.0824, 0.7727], ["C", "2i", 0.1265, 0.1328, 0.8888], ["C", "2i", 0.1641, 0.3785, 0.4087], ["C", "2i", 0.1946, 0.7405, 0.1783], ["C", "2i", 0.3607, 0.3121, 0.4731], ["H", "2i", -0.0176, 0.3522, 0.4396], ["H", "2i", 0.1854, 0.5072, 0.409], ["H", "2i", 0.2483, 0.6034, 0.9488], ["H", "2i", 0.3373, 0.1833, 0.4705], ["H", "2i", 0.3518, 0.3651, 0.56], ["H", "2i", 0.4602, 0.6603, 0.5603], ["O", "2i", 0.1403, 0.5484, 0.7443], ["O", "2i", 0.1784, 0.3055, 0.2943], ["N", "2i", 0.2881, 0.0888, 0.9558], ["S", "2i", 0.2935, 0.1567, 0.0869], ["Cl", "2i", 0.1667, 0.8564, 0.402], ["Cl", "2i", 0.3001, 0.9544, 0.6978], ["Cl", "2i", 0.4361, 0.6243, 0.1944]], "relaxed_in": "r²SCAN+rVV10", "starting_structure": "a measured one from the Crystallography Open Database"}, "values": {"mean_charges_e": {"C": 0.3, "H": 0.05, "O": -1.18, "N": -1.37, "S": 0.95, "Cl": -0.18}, "charges_of_unlike_sites_e": {"C1": 1.67, "C2": -0.24, "C3": 0.03, "C4": 0.14, "C5": 0.03, "C6": 0.15, "C7": 0.69, "C8": 0.44, "C9": 0.13, "C10": -0.01, "H1": 0.04, "H2": 0.05, "H3": 0.11, "H4": 0.03, "H5": 0.05, "H6": 0.02, "O1": -1.22, "O2": -1.15}, "mean_basin_volumes_Å3": {"C": 8.7, "H": 6.5, "O": 16.0, "N": 15.1, "S": 21.1, "Cl": 28.3}}, "ground_state": {"method": "r²SCAN+rVV10", "program": "our DFT code", "energy_above_hull_meV_per_atom": 317, "magnetic_order": "none"}, "notes_on_the_results": {"notes": ["The remaining notes are on the crystal's structure and ground state.", "Its volume ends 7% smaller than in the measured structure from which it began. The calculation leaves out thermal and zero-point expansion.", "In our tests on crystals of molecules, so narrow a gap in r²SCAN+rVV10 was typically 25 to 40% narrower than HSE06's, which may itself be too narrow."]}, "run_times": {"this_property": ["Our DFT code, r²SCAN+rVV10 single point with Bader charges (46 atoms, 80 k-points): 34 s on 16 vCPUs (AMD EPYC)."]}}